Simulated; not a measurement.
{"formula": "Ga3AlO6", "space_group": "R-3", "property": "point defect", "of": {"defect": "Mg on Ga's site", "site": ["Ga", "6c", 0, 0, 0.1784]}, "method": {"name": "r²SCAN supercell at one k-point, searched from several starting structures in PBEsol, relaxed in VASP, given its energies by single points in our DFT code, corrected for its size, and set against HSE06's band edges, with VASP's changes of energy in a larger supercell of 220 atoms", "program": "VASP 6.6.1 for the supercells' structures, with our DFT code for their energies, our DFT code for the band edges and the permittivity, and pydefect 0.10.1 for the correction", "known_error": "Twenty-four acceptors' levels were 0.26 eV from measured ones on average, and mostly too deep, and localised holes were up to 0.8 eV too deep; formation energies were 0.5 eV off for Schottky and Frenkel pairs, nearly all in halides, and a like calculation of neutral oxygen vacancies was 0.8 eV off; those tests had no larger supercell, with which 21 acceptors' error fell from 0.22 to 0.16 eV. All those tests but the oxygen vacancies' had VASP's energies for the supercells, and not our DFT code's. The cells weren't relaxed again in our DFT code, which would usually change the energies only slightly. A capture's relaxation and emission peak are more sensitive to that."}, "notes": ["The remaining notes are on the crystal's structure and ground state.", "The gap in r²SCAN is typically 20 to 30% too narrow, by our tests."], "values": {"host_band_gap_eV": 5.28, "stable_charges": [1, 0, -1], "transition_levels": [{"charges": "+1/0", "above_valence_band_eV": null, "below_conduction_band_eV": null}, {"charges": "0/-1", "above_valence_band_eV": 1.28, "below_conduction_band_eV": 4.0, "kind": "hole localised at the defect"}], "formation_energy_with_fermi_level_at_valence_band_top_eV": {"+3": 2.06, "+1": null, "0": 2.04, "-1": 3.32}, "formation_energy_with_fermi_level_in_mid_gap_eV": 0.68, "growth_for_these_energies": {"favours_the_defect": "most", "chemical_potentials_from_elements_at_0_K_eV": {"Mg": -5.29, "Ga": -3.57}, "in_equilibrium_with": ["the phases into which the crystal would decompose, in its place", "O₂ gas at 1000 K and 1 bar", "solid Al₂O₃ from the Materials Project", "solid Ga₂O₃ from the Materials Project", "solid MgGaAlO₄ from OQMD"]}, "unpaired_electrons": {"+1": null, "0": 1, "-1": 0}, "capture_of_a_carrier": {"charge_before": 0, "captures": "electron", "zero_phonon_line_eV": 4.0, "relaxation_energy_eV": 1.44, "mean_phonon_energy_meV": 60, "huang_rhys_factor": 24.0, "classical_barrier_to_nonradiative_capture_eV": 1.14, "emission_peak_if_radiative_eV": 2.56, "emission_width_at_300_K_eV": 0.76}}, "structure": {"cell": {"a": 4.929, "c": 26.675}, "sites": [["Ga", "6c", 0, 0, 0.0737], ["Ga", "6c", 0, 0, 0.1784], ["Ga", "6c", 0, 0, 0.3213], ["Al", "6c", 0, 0, 0.4258], ["O", "18f", 0.001, 0.2994, 0.3759], ["O", "18f", 0.0109, 0.6955, 0.1246]], "relaxed_in": "r²SCAN", "starting_structure": "an ordered model of a disordered alloy, made by putting other elements into a structure from the Materials Project or the Crystallography Open Database and relaxing it with the learned potential PET-OMat"}, "ground_state": {"method": "r²SCAN", "program": "our DFT code", "energy_above_hull_meV_per_atom": 21, "magnetic_order": "none"}, "notes_on_the_results": {"notes": ["Charges from +3 to −1 were calculated, in a supercell of 80 atoms whose images lie 9.9 Å apart. There, at one mean-value k-point, away from Γ, VASP relaxed 63 defect structures with PBEsol, and then, with r²SCAN, the best at each charge that the defect held. A relaxation stops, often at its first step in the second functional, once it is predicted to gain under 4 meV more in the first or 8 meV in the second, and that gain is counted. One that runs out of steps may have up to 50 meV left. The size correction (after Kumagai and Oba) uses a static permittivity of 11.5 to 16.3 by axis. Each of three sites of Ga had its own search through the charges. The numbers here are for the site Ga2, on which the defect costs least in r²SCAN, to within 0.05 eV, at a charge of 0.", "Aligned by the mean electrostatic potential, HSE06's valence-band top lies 0.82 eV below r²SCAN's, and its conduction-band bottom 0.25 eV above r²SCAN's, whose gap is 4.21 eV with the supercell's settings. Unless it is said below, a deep level stays put while those edges move, so its depth changes by that edge's shift.", "The formation energies and levels are from single points in our DFT code with r²SCAN, at the same k-point, on the structures that VASP relaxed: the perfect cell's and the defect's at charges of +3, +2, +1, 0 and −1, and also as the trapped hole distorts it. The elements' energies are our DFT code's too, as the chemical potentials are. The structures, the spins, the orbitals that decide which states count, the changes in the larger supercell and the relaxation that follows a capture are VASP's. So are r²SCAN's own gap and band edges above, and the energy by which the perfect crystal traps a carrier, which therefore compares only roughly with the energies here. Any other structure's energy is VASP's, plus the two codes' difference at the nearest of those charges.", "With r²SCAN, VASP also relaxed the states that are stable or nearly so in a larger supercell, of 220 atoms whose images lie 13.0 Å apart, and corrected them likewise. That changed their energies by +0.08 eV at +1, 0.00 eV at 0 with the hole trapped and −0.01 eV at −1. The results include those changes, while the structures, the relaxation that follows a capture and any other state's energy are the first cell's.", "The level (+1/0) isn't settled, since if the localised hole comes out too deep, it comes out too near the valence band. At the level (0/−1) the hole is localised on a single O (one with 1 Al, 2 Ga and 1 Mg neighbours). Its energy is taken from the orbital that it empties, in the distorted cell with that orbital filled, since r²SCAN would spread it out, and moves with the valence-band top from r²SCAN to HSE06.", "At a charge of −1, it has 6 O at 1.99 to 2.15 Å, where Ga had 6 O at 1.92 to 2.10 Å. At a charge of +1, it has 6 O at 1.90 to 2.23 Å, where Ga had 6 O at 1.92 to 2.10 Å, and one O atom has moved 0.8 Å off its site, and two O have formed a bond of 1.54 Å. At a charge of 0 the defect has the localised hole. 74% of its orbital is on one O, with 6% on another O nearby. The first O's bond to Al, of 1.83 Å, lengthens by 0.03 Å, its 2 bonds to Ga, of 1.97 to 2.05 Å, lengthen by between 0.12 and 0.35 Å, and its bond to Mg, of 1.99 Å, lengthens by 0.06 Å. The O moves 0.19 Å relative to those neighbours.", "At a charge of +3 it or the atoms near it can rearrange, but the best such structure that was found misses being stable by 0.26 eV where it comes nearest: it has 5 O at 1.84 to 2.10 Å, where Ga had 6 O at 1.92 to 2.10 Å (of which 1 O is now 2.52 Å away), and lies 0.7 Å off the site, and one O atom has moved 1.6 Å off its site, and two O have formed a bond of 1.48 Å.", "These energies put the crystal 21 meV per atom above its competing phases of other formulas, which is within the functional's error, so it is taken as level with them, which narrows the chemical potentials' range or fixes them.", "At a charge of 0 the defect can capture an electron from the conduction-band bottom, which frees 4.00 eV. The atoms then move, by 2.3 amu^½ Å in mass-weighted distance, and give 1.44 eV to phonons, so the emission peaks at 2.56 eV. Of that relaxation, 0.40 eV is the correction for the cell's size, mostly for the ions' polarisation beyond it. The motion and its forces are only those within the cell. By the forces that set off that motion, the phonons' mean energy is 60 meV, and so the Huang–Rhys factor is 24. That makes the band 0.69 eV wide at half its height in the cold, and 0.76 eV at 300 K. The two states' parabolas cross 1.1 eV up, which is the classical barrier to capture without light. Any error in HSE06's gap passes into these energies. Stiff modes rule the phonons' mean energy, so the Huang–Rhys factor is a lower bound. In our tests in GaN, this method's emission peaks were 0.15 to 0.9 eV too low.", "The levels on the other sites are only for information, and are from r²SCAN's energies in the first supercell, counted from HSE06's valence-band top. On Ga3 it costs 0.05 eV less in mid-gap. On Ga1 it costs 0.04 eV more in mid-gap.", "By this method a hole also traps itself in the perfect crystal, by 0.72 eV, so no more than the rest of its depth binds it to the defect.", "O₂ is taken as no richer than at 1000 K and 1 bar, and all else is at 0 K. With the Fermi level less than 1.96 eV below the conduction-band bottom its energy is below zero, so it would form until it had pushed the Fermi level back.", "This Mg has no valence electron left to give once the defect's charge is −1, so at +1 the further holes are on the host's atoms. Only the nearest neighbours are listed, so longer bonds may be left out. An element's sites are numbered in the order in which the structure lists them. HSE06 often makes so wide a gap too narrow, by a few tenths of an eV or, in the widest, by over 2 eV, so levels may lie further from one edge or both than is given, and one just inside the true gap may be missed. The edges' error also passes into the formation energies of charged states, and of those with a shallow or localised carrier.", "With two or more holes, this defect may have a lower structure than the search found, since two O atoms can then bond, and not every pair was tried. So the values that this is likeliest to change aren't given, and the others are for the structures that were found."]}, "run_times": {"this_property": ["Our DFT code, r²SCAN single point, 8 runs: from 4 s (20 atoms, 50 k-points) to 56 s (80 atoms, 1 k-point, spin-polarised, charged cell) on 4 vCPUs, summing to 4.2 min.", "Our DFT code, HSE06 single point with band energies (20 atoms, 32 k-points, bands at 2 k-points): 32 s on 16 vCPUs (AMD EPYC).", "Our DFT code, r²SCAN single point with band energies, 2 runs (20 atoms, 108 k-points): 10 s (bands at 4 k-points) and 22 s (bands at 14 k-points) on 4 vCPUs.", "Our DFT code, r²SCAN DFPT Γ-point phonons, permittivity and Born charges with their ground state (20 atoms, 50 k-points, further k-points of its own for the field's response): 22 s on 16 vCPUs (AMD EPYC).", "pydefect, finite-size charge corrections, 82 runs: 2 to 4 s each on 4 vCPUs, summing to 3.2 min.", "Its runs, timed or not, include those on the perfect crystal, and any on an element, but not those behind its hull of competing phases."]}}